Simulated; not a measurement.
{"formula": "SrPt3Ge", "space_group": "I4mm", "property": "optical response and colour of a metal", "method": {"name": "r²SCAN", "program": "dft", "known_error": "In our tests on 21 metals, its reflectance near 633 nm missed the measured one by 4 percentage points in the median, but by 19 to 28 in copper, TiN and AuAl₂, and in an earlier test by 38 in VN."}, "notes": ["The spectrum is that of independent particles, without local fields or spin–orbit coupling. The free electrons' damping isn't calculated, but taken as 0.1 eV. The transitions between bands are smeared by 0.1 eV, and their lifetimes, which would smooth peaks and dips, are left out.", "A reflectance is a flat surface's at normal incidence, and the colour is that of its mirror reflection in daylight. They and ε are means over polarisations. The film is free-standing and has that mean ε, and the sunlight is AM1.5G. The sphere is far smaller than the wavelength, and a value for a range is a mean over photon energy.", "The lowest plasmon is taken as the first energy at which ε₁ rises through zero with an ε₂ under 2, or under 5 if that zero is sharp. The strongest peak of energy loss can lie far higher. Over 8 eV ε₁ often grazes zero, so the plasmon can be many eV wide, and another zero could have counted. Its energy hasn't been tested against measurement."], "structure": {"cell": {"a": 4.175, "c": 11.072}, "sites": [["Sr", "2a", 0, 0, 0], ["Pt", "2a", 0, 0, 0.4195], ["Pt", "4b", 0, 0.5, 0.2518], ["Ge", "2a", 0, 0, 0.633]], "relaxed_in": "r²SCAN", "starting_structure": "a calculated one from the Alexandria database"}, "values": {"unscreened_plasma_energy_of_free_electrons_eV": 2.84, "polarisation_of_plasmon_and_onset": "none, as they are those of the mean ε", "lowest_plasmon_eV": 13.61, "interband_onset_eV": null, "reflectance_percent": {"450 nm": 51, "550 nm": 57, "633 nm": 58, "650 nm": 57}, "permittivity_at_633_nm": {"ε1": -2.2, "ε2": 23}, "interband_ε2": {"0.5 eV": 22, "0.75 eV": 35, "1 eV": 44, "1.25 eV": 47, "1.5 eV": 34, "2 eV": 22, "3 eV": 11, "5 eV": 5.8}, "plasmonic_quality_−ε1/ε2_at_633_nm": 0.1, "colour_CIELAB": {"L*": 80, "a*": -2, "b*": 6, "C*": 6}, "sunlight_absorbed_by_an_opaque_piece_percent": 41, "daylight_through_a_10_nm_film_percent": 23, "width_of_hyperbolic_range_eV": 0.0, "absorption_of_a_small_sphere_in_water_um2_per_um3": {"400 to 700 nm": 17, "700 to 1350 nm": 3.9}, "mean_interband_ε2_from_800_to_2500_nm": 39}, "ground_state": {"method": "r²SCAN", "program": "dft", "energy_above_hull_meV_per_atom": 14, "magnetic_order": "none"}, "notes_on_the_results": {"notes": ["The mean ε₁ first rises through zero at 0.38 eV, but with an ε₂ of 26 that is too damped to count as a plasmon. The lowest zero that is sharp, or has little loss, is the plasmon at 13.61 eV.", "Up to 8 eV, the mean ε₂ of the transitions between bands has local peaks of 47 at 1.2 eV and 4.9 at 6.0 eV. It is already over 1 at 0.3 eV, the lowest energy that is looked at, so no onset is given. A clear window, in which it stays under 1 just above the plasmon, is looked for only where the plasmon lies under 5 eV.", "At 633 nm, depending on the polarisation, it reflects 58% across c and 56% along c, a contrast of 2 points.", "The absorption of a small sphere of it in water has no strong, clear peak between 0.5 and 5 eV, but rises to 76 μm² per μm³ by 5 eV. The sphere's plasmon needs ε₁ near −3.5 and a small ε₂.", "From 4.51 eV to 5.07 eV, ε₁ is negative for one polarisation and positive for another, and that is the widest of several such stretches. But to count as hyperbolic it has to be larger in size than ε₂ in both, and no such range is 0.05 eV wide. Within that stretch it comes nearest at 4.71 eV, where ε is −0.97 + 5.5i across c and 0.92 + 5.3i along c.", "The remaining notes are on the crystal's structure and ground state.", "The crystal lies 14 meV per atom above another structure of this formula, one built by analogy with a form of SrPt₃P, in space group Cmcm."]}, "run_times": {"this_property": ["r²SCAN single point with independent-particle optics (5 atoms, 800 k-points, 400-point k-mesh for the optics, 90 bands, k·p interpolation between the k-points): 56 s on 4 vCPUs (AMD EPYC)."]}}